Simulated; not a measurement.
{"formula": "InTaO3", "space_group": "C2/m", "property": "a calculation that gave no result", "of": {"calculation": "a search for hops in a learned potential", "settings": {"ion": "O", "by": "interstitial"}}, "method": {"name": "a search for hops in a learned potential, for the crystal as relaxed in r²SCAN", "program": "UPET 0.3.1, and the DFT code"}, "notes": ["The remaining notes are on the crystal's structure and ground state.", "The gap of an oxide of Zn, Cd, In or tetravalent Sn in r²SCAN is often half the real one."], "structure": {"cell": {"a": 9.548, "b": 8.367, "c": 8.643, "beta": 100.04}, "sites": [["In", "4g", 0, 0.2198, 0], ["In", "4i", 0.2623, 0, 0.7555], ["Ta", "4h", 0, 0.2975, 0.5], ["Ta", "4i", 0.233, 0, 0.3143], ["O", "4i", 0.125, 0, 0.1135], ["O", "4i", 0.3793, 0, 0.5507], ["O", "8j", 0.1166, 0.1585, 0.41], ["O", "8j", 0.132, 0.3294, 0.7024]], "relaxed_in": "r²SCAN", "starting_structure": "a calculated one from the Open Quantum Materials Database"}, "ground_state": {"method": "r²SCAN", "program": "dft", "energy_above_hull_meV_per_atom": 79, "magnetic_order": "none"}, "notes_on_the_results": {"notes": ["No barrier is given for interstitial O, since the search in the learned potential failed to reach the saddle of a hop that may decide the barrier, and a second search, in PET-OMat, gave no sound path either. So DFT had no sound path to calculate. The search ran in the learned potential PET-MAD, in a supercell of 60 atoms that repeats every 8.6 Å, with the crystal's lattice held. The interstitial and its saddles were then relaxed again in a cell of 240 atoms (16.4 Å), whose energies are given. The potential has no notion of charge. The interstitial can rest in several forms. Form A is at (0.10, 0.31, 0.03), with 3 In at 2.03 to 2.18 Å (2 atoms of In have moved up to 2.3 Å). Form B, which is 0.26 eV higher, is a pair of O atoms 2.47 Å apart that share one O1 site (1 atom of In has moved 1.7 Å). Form C, which is 0.45 eV higher, is at (0.72, 0.21, 0.03), with 3 In at 2.01 to 2.24 Å and 4 O at 2.78 to 3.09 Å (1 atom of In has moved 1.8 Å). Energies are counted from the interstitial's lowest form. The interstitial's lowest hops are one from form A to form C, of 1.14 Å, with its saddle at 0.58 eV in the smaller cell; one from form B to form C, in which 2 atoms move together, by 1.37 and 0.87 Å, at 0.70 eV; one from form B to form B, in which 2 atoms move together, by 0.89 and 0.89 Å, at 1.62 eV in the smaller cell; one from form B to form C, in which 2 atoms move together, by 2.04 and 1.65 Å, at 1.63 eV in the smaller cell. A saddle that is given only for the smaller cell couldn't be followed into the larger. Of 8 candidate hops, 4 were followed to a saddle. As the potential relaxes them, without DFT, the hops that it followed to a saddle cross the crystal along b at 1.63 eV, which is at best an upper limit. That figure doesn't count as a value. Halfway along, and roughly relaxed by the potential in the smaller cell, 2 hops whose saddles weren't reached lie at 0.72 eV and 1.16 eV. The search broke down there, so that is no result. Every barrier, place, length and energy here, but the perfect crystal's, comes from structures that the learned potential relaxed and DFT didn't. Fixed settings of the search for hops, unless a run says otherwise: BFGS relaxes the defect's forms to 0.015 eV/Å or for 150 steps, whichever comes first. Each hop is first relaxed halfway along, in up to 5 of the roomiest ways past the atoms in between. Only hops that may bear on a barrier, and a few more, get a band, by one of those ways. Another way gets one only if its middle lies below that band's top, so a lower way can be missed. A band starts with 5 to 9 images between its ends, and has springs of 1 eV/Å² and the improved tangent. FIRE moves it to 0.3 eV/Å or for 25 steps, and then, with its top image climbing and looser limits for the others, to 0.04 eV/Å or for 80 steps. A band that passes a resting place is split there. A top image that hasn't settled is then moved on its own, by BFGS. A hop is given up if its ends relax to other places, if over 0.12 eV/Å is left on its top image, or if an atom jumps over 2.2 Å between images. In a larger cell BFGS relaxes each form and saddle to 0.01 eV/Å or for 110 steps, with a saddle kept from moving along its unstable mode, or along its band if none is found. It counts as lost there if its fastest atom's distance to one of its 4 nearest neighbours changes by over 0.3 Å. Any band still running 120 minutes into the search is stopped, and so is any relaxation at 180 minutes. Fixed settings of the denser bands in PET-MAD: up to 12 hops that still have no saddle, and may decide the easiest path or the barrier that was asked for, get such bands from two starts, and keep the lower. Those have 7 to 35 images between their ends, whatever number the run has set, and springs of 5 eV/Å². FIRE moves them whole for up to 250 steps, and only then do their top images climb, by BFGS. They are given up 220 minutes into the search, and in this potential the search's other two limits on time are 180 minutes longer than usual. Within one search, any second potential only recalculates the energies, with no atom moved, and its figures aren't given here."]}, "run_times": {"this_calculation": ["The learned potential PET-MAD, relaxations and nudged elastic bands for an interstitial's hops, then single points of the smaller cell in PET-OMat (61 atoms, at least 4 paths, minima and saddles relaxed again with 241 atoms): 3.5 h on 16 vCPUs (AMD EPYC).", "The learned potential PET-OMat, relaxations and nudged elastic bands for an interstitial's hops, unfinished (61 atoms): 3.9 h on 16 vCPUs (Intel Xeon).", "Together these used 117 vCPU-hours."]}}